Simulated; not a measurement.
{"formula": "Sc5Ir4Ag", "space_group": "P4/mmm", "property": "relaxed structure and formation energy", "method": {"name": "r²SCAN", "program": "our DFT code", "known_error": "On alloys and other crystals with few anions or none in our tests, it missed measured formation enthalpies by 0.05 eV per atom and volumes by 1.5% on average. Its competing phases and elements may have used any of our builds. Put on one zero, their energies agreed within 0.13 meV per atom in nine of ten, but about one magnetic run in fifty ended in another state."}, "notes": ["A learned potential took the relaxation's first steps, and DFT finished it. No distortion of lower symmetry was looked for, except any that an order of spins or orbitals brings, so the crystal may be unstable against one.", "The values with spin–orbit coupling rest on a further run, with no atom moved. All the others leave it out. In our tests on six compounds, our DFT code and VASP differed by 0.01 eV per atom on average in the coupling's effect on the formation energy.", "The hull is built from a list of measured and predicted phases of these elements, in the same method. Most of those were relaxed by a learned potential and then loosely by DFT, which in a few left the potential's cell as it was.", "In our tests the cohesive energies of 22 transition metals missed by 0.4 eV per atom on average, and a compound carries its elements' errors in proportion.", "The states at the Fermi level are averaged over about 0.1 eV.", "A label such as Sc1 counts that element's sites, in the structure's order.", "The formation energy is relative to hcp Sc (ferromagnetic in r²SCAN, unlike the real metal; the moments lower that metal by about 40 meV per Sc atom), fcc Ir and fcc Ag.", "Our list of phases has no other structure of this formula, so none was compared."], "structure": {"cell": {"a": 3.179, "c": 17.065}, "sites": [["Sc", "1a", 0, 0, 0], ["Sc", "2g", 0, 0, 0.1916], ["Sc", "2g", 0, 0, 0.3843], ["Ir", "2h", 0.5, 0.5, 0.0963], ["Ir", "2h", 0.5, 0.5, 0.2906], ["Ag", "1d", 0.5, 0.5, 0.5]], "relaxed_in": "r²SCAN", "before_relaxation": {"source": "a calculated one from the Open Quantum Materials Database", "space_group": "P4/mmm", "cell": {"a": 3.193, "c": 17.199}, "sites": [["Sc", "1a", 0, 0, 0], ["Sc", "2g", 0, 0, 0.1911], ["Sc", "2g", 0, 0, 0.3835], ["Ir", "2h", 0.5, 0.5, 0.0961], ["Ir", "2h", 0.5, 0.5, 0.2897], ["Ag", "1d", 0.5, 0.5, 0.5]]}}, "values": {"formation_energy_eV_per_atom": -0.972, "energy_above_hull_meV_per_atom": 0, "cohesive_energy_eV_per_atom": 6.12, "band_gap_eV": 0.0, "states_at_fermi_level_per_eV_per_atom": 0.27, "unenhanced_sommerfeld_coefficient_mJ_per_K2_per_mol_of_atoms": 0.63, "density_g_per_cm3": 10.61, "volume_Å3_per_atom": 17.25, "magnetic_order": "none", "formation_energy_with_spin_orbit_eV_per_atom": -0.957, "band_gap_with_spin_orbit_eV": 0.0, "states_at_fermi_level_with_spin_orbit_per_eV_per_atom": 0.23, "dimensions_of_bonding": 3, "is_polar": false, "nearest_neighbours_Å": {"Sc–Ir": 2.76, "Sc–Ag": 2.99}, "neighbours": {"Sc1": "8 Ir at 2.78 Å and 6 Sc (4 at 3.18 and 2 at 3.27 Å)", "Sc2": "8 Ir (4 at 2.77 and 4 at 2.81 Å) and 6 Sc (4 at 3.18, 1 at 3.27 and 1 at 3.29 Å)", "Sc3": "4 Ir at 2.76 Å, 4 Ag at 2.99 Å and 5 Sc (4 at 3.18 and 1 at 3.29 Å)", "Ir1": "8 Sc (4 at 2.77 and 4 at 2.78 Å) and 4 Ir at 3.18 Å", "Ir2": "8 Sc (4 at 2.76 and 4 at 2.81 Å) and 4 Ir at 3.18 Å", "Ag": "8 Sc at 2.99 Å and 4 Ag at 3.18 Å"}, "shortest_distances_of_other_pairs_Å": {"Ir–Ag": 3.57}, "lowest_mixture_of_other_formulas": [{"formula": "Sc4Ir3Ag", "space_group": "P4/mmm", "share_of_atoms": 0.8, "formation_energy_eV_per_atom": -0.931, "structure_is_by_analogy": true}, {"formula": "ScIr", "space_group": "Pm-3m", "share_of_atoms": 0.2, "formation_energy_eV_per_atom": -1.122, "structure_is_from": "the Materials Project"}], "energy_above_that_mixture_meV_per_atom": -3}, "notes_on_the_results": {"notes": ["The relaxed crystal is itself among the listed phases, one from OQMD.", "No lower state came from starting with parallel or opposed spins.", "Its electrons could fill whole bands, but these overlap the next by at least 0.71 eV."]}, "run_times": {"relaxation_and_ground_state": ["The learned potential PET-MAD, first guess at the structure, which DFT may not use (10 atoms): 12 s on 4 vCPUs (AMD EPYC).", "Our DFT code, r²SCAN single point, 10 runs: from 9 s (10 atoms, 200 k-points, light settings) to 31 s (20 atoms, 98 k-points, spin-polarised, light settings) on 4 vCPUs (AMD EPYC), summing to 2.8 min.", "Our DFT code, r²SCAN single point, 3 runs (20 atoms, spin-polarised, light settings): from 14 s (128 k-points) to 19 s (100 k-points) on 16 vCPUs (AMD EPYC), summing to 51 s.", "Our DFT code, r²SCAN relaxation, 2 runs (10 atoms): 9 s (256 k-points, 4 steps) and 9 s (484 k-points, 3 steps) on 16 vCPUs (AMD EPYC).", "Our DFT code, r²SCAN single point with band energies (10 atoms, 288 k-points, bands at 162 k-points): 11 s on 16 vCPUs (AMD EPYC).", "Our DFT code, r²SCAN single point with density of states (10 atoms, 98 k-points, 784-point k-mesh for the density of states): 16 s on 4 vCPUs (AMD EPYC).", "Our DFT code, r²SCAN+SOC single point with density of states (10 atoms, 98 k-points, 784-point k-mesh for the density of states): 21 s on 16 vCPUs (AMD EPYC).", "Together these used 40 vCPU-minutes."]}}